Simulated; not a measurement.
{"step": "CH3OH* → CH3O* + H*", "covered_by": "(CH3)3CN*, 5 in the cell, or 3.0 a nm²", "face": "Mo(321)", "about": "Part of a network of reactions for the thermal atomic layer deposition of Mo on itself. The slab was cut from the crystal at rev-vdW-DF2's lattice (a = 3.149 Å), and is 8.2 Å thick, with its lowest 45% of atoms held. It has narrow (110) terraces, between close-packed steps. In rev-vdW-DF2's tests of this slab with Cl, CO and an adatom, a finer k-mesh than the energies' moved an energy of adsorption by up to 0.02 eV (0.9%), a wider cell (where the site was the same) by 0.010 eV (0.5%), and more held layers by 0.007 eV (0.4%), where the percentages are of those energies' mean size.", "method": "Plane-wave PAW DFT in our DFT code. rev-vdW-DF2 made the structures and vibrations, from starts that learned potentials proposed, and r²SCAN+rVV10, optB88-vdW and RPBE are single points on those structures. optB88-vdW is close kin to rev-vdW-DF2, so their agreement shows little. RPBE has no dispersion, so it binds large fragments too weakly, to the slab and to each other. A star marks what is adsorbed. Energies are electronic, with no zero-point energy unless they say so. PET-MAD ran with D3 dispersion. The slab is Mo99, with its lowest 45 atoms held, in a cell of 1.67 nm² by 27.5 Å, with a dipole correction. Its k-mesh is 2×2 shifted for structures and 2×2 shifted for energies, which are extrapolated from a Gaussian smearing of 0.2 eV. Each energy had a search for lower electronic states. rev-vdW-DF2's also tested for a magnet, and the other methods have spin only where it found one. In a bond or a structure the slab's atoms are marked (s) and the layer's (l), and z is from the slab's highest atom under the layer alone. Atoms count as bonded within 1.22 times the sum of their covalent radii plus 0.1 Å, and hollows of different stacking aren't told apart. Wavenumbers are with the slab held still, so by the reduced mass the stretch of a bond to one of its atoms is too low, by up to about half where that atom is much the lighter. The layer is held still too, so the stretch of a heavy atom's bond to one of its light atoms can be several times too low. The layer's copies are spectators, and whatever the equation names is added to them. Every structure has that same count, which stay whole on the slab but are arranged anew, and its energy is taken against the layer alone, as its own search arranged it, which needn't be the lowest way. What is added can squeeze the spectators into the rest of a small cell, which can cost more than on a wide face at this coverage. Only a metal atom that is added, bare or in a complex, may bond to spectators, and not if one of its ligands is their like. Any other bond to one counts as another species, and so as another step. Whether such a layer would form, or last at a process's temperature, isn't tested here. Each reactant and product is at its lowest found, in a cell of its own with the whole layer.", "the_layer_alone_in_rev-vdW-DF2": {"copies_by_their_bonds": {"N to 3 Mo": 4, "N to 2 Mo": 1}}, "search": "The learned potential PET-MAD began 18 scans and 40 guesses with the bonds half made, tried tops in 64 further arrangements of the spectators, and refined the lowest. DFT tried 4 of its lowest paths, and a lower one may exist. Moves between sites, of the spectators too, are taken to be faster than the step.", "known_errors": ["Against 15 barriers of small molecules on Ru, Rh, Ir and NiAl, derived from measurements (three are those of functionals that match molecular beams, one of them RPBE), the mean absolute error was 0.41 eV (46% of the mean size) in rev-vdW-DF2, 0.50 (55%) in r²SCAN+rVV10, 0.35 (39%) in optB88-vdW and 0.16 (18%) in RPBE. On average rev-vdW-DF2 put the 7 from the gas 0.56 eV (77%) too low, the 5 splittings on the surface 0.29 eV (31%) too low and the 3 recombinations 0.28 eV (22%) too high. In rev-vdW-DF2, 29 differences between them of over 0.2 eV (0.87 on average) were 58% off, and 86% had the right sign. So rev-vdW-DF2 missed our pass mark (0.2 eV and 25%, with differences under 50% off and 85% right in sign). RPBE met it. Trends between faces are barely tested. No measured case had a halogen, a precursor or a large ligand, or was on Mo or a silicide.", "That check is of clean faces. Among spectators only two values were checked, water's binding among O on Ru and CO's barrier to burning among O on Rh (with 0.44 of a layer, against the measured 0.5), and the mean absolute error was 0.18 eV (20% of the mean size) in rev-vdW-DF2, 0.33 (37%) in r²SCAN+rVV10, 0.18 (21%) in optB88-vdW and 0.27 (30%) in RPBE. These are too few for a pass.", "A lower arrangement may exist. A fragment that is no step's reactant has seldom had such a start.", "Of 161 random states and tops on covered faces, a search twice as long from another seed found one lower by over 0.1 eV for 29 (18%), by 1.12 eV at most, and only a higher one for 25. It found one for 1 of the 2 that had none.", "In 14 random cases with no spin in the narrower cells, VASP's r²SCAN+rVV10 gave the saddles' heights over their two ends within 0.008 eV of this program's on average (1.0% of their mean size), and 0.04 eV at worst."], "outcome": "The top is a saddle that was converged on DFT's forces, with a negative curvature along its mode. DFT relaxations from its two sides gave the structures before and after it. Those could stop at 0.05 eV/Å, so either may be a shelf and no true minimum.", "top_above_the_reactants_eV": {"covered": {"rev-vdW-DF2": 0.34, "r²SCAN+rVV10": 0.37, "optB88-vdW": 0.38, "RPBE": 0.43, "range": "0.09 eV, 24% of their mean size (0.04 eV without RPBE)"}, "clean": {"rev-vdW-DF2": 0.3, "r²SCAN+rVV10": 0.37, "optB88-vdW": 0.32, "RPBE": 0.43}}, "top_above_the_free_molecule_eV": {"covered": {"rev-vdW-DF2": -0.53, "r²SCAN+rVV10": -0.68, "optB88-vdW": -0.57, "RPBE": 0.44, "range": "1.12 eV, 202% of their mean size (0.15 eV without RPBE)", "signs": "differ, but only by RPBE's"}, "clean": {"rev-vdW-DF2": -0.74, "r²SCAN+rVV10": -0.83, "optB88-vdW": -0.73, "RPBE": -0.03}}, "top_above_the_products_eV": {"covered": {"rev-vdW-DF2": 2.13, "r²SCAN+rVV10": 2.31, "optB88-vdW": 2.19, "RPBE": 2.01, "range": "0.30 eV, 14% of their mean size (0.18 eV without RPBE)"}, "clean": {"rev-vdW-DF2": 2.03, "r²SCAN+rVV10": 2.23, "optB88-vdW": 2.09, "RPBE": 2.12}}, "reaction_energy_eV": {"covered": {"rev-vdW-DF2": -1.79, "r²SCAN+rVV10": -1.95, "optB88-vdW": -1.8, "RPBE": -1.58, "range": "0.37 eV, 21% of their mean size (0.16 eV without RPBE)", "signs": "agree"}, "clean": {"rev-vdW-DF2": -1.73, "r²SCAN+rVV10": -1.87, "optB88-vdW": -1.78, "RPBE": -1.7}}, "rise_of_the_top_from_the_clean_face_eV": {"rev-vdW-DF2": 0.2, "r²SCAN+rVV10": 0.15, "optB88-vdW": 0.17, "RPBE": 0.46, "range": "0.31 eV, 127% of their mean size (0.05 eV without RPBE)", "signs": "agree"}, "rates": {"about": "By transition-state theory, at kT/h over the highest in free energy of the top and the two sides, with no tunnelling, diffusion or count of equivalent paths. Where two fragments meet, a constant is per site, and is to be multiplied by both coverages. The adsorbate's atoms vibrate harmonically on a rigid slab, with imaginary modes and those under 50 cm⁻¹ raised to that, which understates the entropy of what is loosely bound. They leave out the layer's own vibrations and the entropy of its arrangements.", "°C": [200, 300, 400], "forward": {"rev-vdW-DF2_zero_point_change_to_the_top_eV": -0.22, "rev-vdW-DF2_prefactor_over_the_top_at_300_°C_per_s": "1.2e+13", "log10_rate_constant_per_s": {"rev-vdW-DF2": [11.7, 12.0, 12.2], "r²SCAN+rVV10": [11.4, 11.7, 12.0], "optB88-vdW": [11.3, 11.6, 11.9], "RPBE": [10.7, 11.2, 11.6], "range": [1.0, 0.8, 0.6], "range_without_RPBE": [0.4, 0.4, 0.3]}}, "backward": {"rev-vdW-DF2_zero_point_change_to_the_top_eV": -0.11, "rev-vdW-DF2_prefactor_over_the_top_at_300_°C_per_s": "2.0e+13", "log10_rate_constant_per_s": {"rev-vdW-DF2": [-8.4, -4.5, -1.8], "r²SCAN+rVV10": [-10.3, -6.1, -3.1], "optB88-vdW": [-8.9, -5.0, -2.2], "RPBE": [-7.1, -3.4, -0.9], "range": [3.2, 2.7, 2.2], "range_without_RPBE": [1.9, 1.6, 1.3]}}, "from_the_gas": {"about": "Of an ideal gas that is trapped at every collision, and then either leaves or takes this step, on 15 sites a nm². It assumes a free way to where the path begins, which may be a ready hole in the layer, so the real chance may be orders of magnitude lower.", "collisions_per_site_and_s_at_10_Pa": [14000.0, 13000.0, 12000.0], "log10_chance_per_collision_if_the_way_in_is_free": {"rev-vdW-DF2": [0.0, 0.0, 0.0], "r²SCAN+rVV10": [0.0, 0.0, 0.0], "optB88-vdW": [0.0, 0.0, 0.0], "RPBE": [-6.9, -6.3, -5.8], "range": [6.9, 6.3, 5.8], "range_without_RPBE": [0.0, 0.0, 0.0]}}}, "in_rev-vdW-DF2": {"apart": {"CH3OH*": "O to 1 Mo", "CH3O*": "O to 2 Mo", "H*": "H to 2 Mo"}, "along_the_path": {"before": {"eV_against_the_top_on_the_structures_mesh": -0.34, "parting_O5–H6_Å": 1.0, "bonded": "O to 1 Mo"}, "top": {"eV_against_the_top_on_the_structures_mesh": 0.0, "parting_O5–H6_Å": 1.31, "bonded": "O to 1 Mo"}, "after": {"eV_against_the_top_on_the_structures_mesh": -1.57, "parting_O5–H6_Å": 2.85, "bonded": "O to 2 Mo; H to 3 Mo"}}, "at_the_top": {"bonds_to_the_slab_Å": {"O5–Mo(s)": [2.13]}, "own_bonds_Å": {"C1–H2": 1.1, "C1–H3": 1.1, "C1–H4": 1.1, "C1–O5": 1.43}, "bader_charge_e": -0.46, "bader_charges_e": {"C1": 0.46, "H2": 0.01, "H3": 0.01, "H4": 0.01, "O5": -1.07, "H6": 0.13}, "work_function_eV": {"the_layer_alone": 3.45, "with_it": 3.34}, "wavenumbers_cm-1": "1338i 83 126 182 196 216 374 596 907 953 1119 1131 1391 1422 1433 2884 2955 2979", "to_the_nearest_spectators_Å": ["H2–H(l) 2.24", "O5–H(l) 2.45", "H3–H(l) 2.51"], "structure_Å": "C1 0.00 0.00 2.60; H2 0.79 0.72 2.30; H3 0.46 -0.82 3.18; H4 -0.74 0.52 3.23; O5 -0.64 -0.54 1.44; H6 -0.78 0.27 0.41; Mo(s) 0.59 -1.39 -0.08; H(l) 0.03 2.82 2.38; H(l) -2.91 0.18 2.02; H(l) 2.90 -1.34 2.94"}}, "notes": ["Some of the clean face's values are from a cell of another width."], "doubts": ["The barrier to getting through the layer from the gas has no estimate here, and may be what limits this step."], "run_times": ["a search for a fragment's layers with the learned potential PET-MAD (225 atoms): 6,111 s on 16 vCPUs (AMD EPYC).", "anneals by molecular dynamics, and relaxations with a learned potential, and not DFT (169 atoms): 160 s on one shared H100.", "relaxations with a learned potential, and not DFT (169 atoms): 2 s on one shared H100.", "rev-vdW-DF2 relaxation of a slab in our DFT code, 5 runs (169 atoms): 235 to 418 s each on 16 vCPUs (AMD EPYC, Intel Xeon).", "rev-vdW-DF2 single point on a slab in our DFT code, with a search for lower electronic states, 3 runs (169 to 175 atoms): 89 to 1,796 s each on 16 vCPUs (AMD EPYC, Intel Xeon).", "a search for a fragment's poses with the learned potential PET-MAD (105 atoms): 168 s on 16 vCPUs (Intel Xeon).", "a search for a step's saddles with the learned potential PET-MAD, 2 runs (105 to 175 atoms): 859 to 1,619 s each on 16 vCPUs (AMD EPYC).", "a search for a fragment's poses among spectators with the learned potential PET-MAD (175 atoms): 1,211 s on 16 vCPUs (Intel Xeon).", "rev-vdW-DF2 search for a saddle and its ends in our DFT code, with the learned potential PET-MAD choosing the steps (175 atoms): 3,037 s on 16 vCPUs (Intel Xeon).", "r²SCAN+rVV10 single point on a slab in our DFT code, with a search for lower electronic states, 2 runs (169 to 175 atoms): 324 to 481 s each on 16 vCPUs (AMD EPYC, Intel Xeon).", "optB88-vdW single point on a slab in our DFT code, with a search for lower electronic states, 2 runs (169 to 175 atoms): 103 to 126 s each on 16 vCPUs (AMD EPYC, Intel Xeon).", "RPBE single point on a slab in our DFT code, with a search for lower electronic states, 2 runs (169 to 175 atoms): 87 to 105 s each on 16 vCPUs (Intel Xeon).", "rev-vdW-DF2 force constants of an adsorbate by finite differences in our DFT code (175 atoms): 1,495 s on 16 vCPUs (AMD EPYC)."]}